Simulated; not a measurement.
{"material": "amorphous SiO₂/largely crystalline HfO₂ with an oxide layer of 75% Ta and 25% Ba", "family": "dipole layers between amorphous silica and largely crystalline hafnia", "design": {"dopant": "Ta", "codopant": "Ba", "share": 25}, "added_cations_1e14_per_cm2": {"Ba": 1.81, "Ta": 5.44}, "method": "Learned potentials made this structure. NEP89 quenched the two films, and PET-MAD relaxed them, and then, with every mass set to 25 u, melted the middle of the stack at 5000 K, held it at 3200 K for 4.5 ps, cooled it to 1400 K in 9 ps and then to 100 K, and relaxed it. r²SCAN at 500 eV (PAW, Γ point, dipole correction) then relaxed it for up to 12 steps, towards 0.12 eV/Å. Atoms tagged 0 stayed where the potentials put them, and those tagged 2 moved as one body. The undoped stacks' and crystalline oxides' values were calculated beforehand in the DFT code, with the same PAW files. A threshold shift is the vacuum step of a blank, which is the same stack with a layer of HfO₂, less this stack's.", "check_against_measurements": "This method missed its check: for six elements, differences between mean shifts were 0.32 V off, where 0.25 was allowed and predicting no change gives 0.44. That supports a large change's direction, and not its size. The other quantities are unchecked. No measured shift was compared for Ba.", "limits": "There is no silicon channel, gate metal or fixed charge, and the layer was put at the interface by hand. The potentials have no explicit long-range electrostatics. PET-MAD's energies favour large dipoles more than r²SCAN's do, so it probably exaggerates differences between layers. The slab's free faces can set its gap. The melt's height is fixed by an assumed volume for each oxide, which the added thickness mostly repeats.", "note": "This is one small glass. Its step scatters from glass to glass by 0.6 to 1.2 V, depending on the layer, so only the mean of many is a prediction. A state's shares are as the DFT code divides it among the atoms, and another division would give other shares.", "zero_of_the_shifts": "The blank only adds HfO₂ to HfO₂, which should shift nothing, yet its vacuum step lies 0.26 ± 0.05 V from that of the stack with no layer, for an unknown cause. So the zero of these shifts is unsure by about that much, and those from the blank were mostly more negative than the measured ones.", "threshold_shift_of_all_cells_V": {"mean": -0.51, "standard_error": 0.082, "cells": 127, "mean_from_the_stack_with_no_layer": -0.246}, "r2SCAN": {"vacuum_step_hafnia_less_silica_eV": -0.403, "slab_gap_eV": 3.883, "highest_filled_state_shares": {"Si": 0.0, "O": 0.96, "Hf": 0.03, "Ta": 0.01, "Ba": 0.0}, "lowest_empty_state_shares": {"Si": 0.01, "O": 0.35, "Hf": 0.02, "Ta": 0.61, "Ba": 0.01}, "threshold_shift_V": -1.463, "largest_force_left_eV_per_angstrom": 0.083, "dopants": {"Ba": {"effective_coordination_number": 4.78, "oxygen_bond_angstrom": 2.702, "share_of_its_oxygens_on_Si": 0.5, "share_of_its_oxygens_on_Hf": 0.2}, "Ta": {"effective_coordination_number": 4.87, "oxygen_bond_angstrom": 1.93, "share_of_its_oxygens_on_Si": 0.29, "share_of_its_oxygens_on_Hf": 0.38}}, "Si_O_Si_bridges": 44, "oxygens_on_one_Si": 8, "O_O_bonds": 0}, "structure_from_the_learned_potentials": {"cell_angstrom": [10.5, 10.5, 30.0], "elements": "Si O O O O Si O Si O O O O O O O O Si O O O O Si Si O Si Si Si Si O O O O O O O O O Si O O O Si Si O O O Si O Si Si Si Si O O Si O O O O O O O Si Si O O Si Si O Si O O O O O O O Hf O O O O O O Hf Hf Hf Hf Hf Hf Hf O O Hf Hf Hf Hf Hf Hf Hf Hf Hf Hf O O O O O Hf O O O Hf O O Hf O O O O O O O O O O O O O Hf O O Hf O O O O O Hf O O O O O O O O O O O O O Ta O O O Ba O O Ta O O Ta Ta Ta Ta Ba O O", "tags": "0000011001100101111111111000100010000001101111100111010010010100111111102211121211121211122221211111122122122111212211122212221222112222111221121111111111111111111111111", "positions_angstrom": [[9.438, 1.567, 7.513], [3.667, 6.087, 7.672], [10.252, 8.343, 5.892], [7.912, 2.169, 7.666], [0.241, 3.894, 8.794], [1.112, 9.215, 11.183], [5.221, 1.652, 17.104], [0.986, 3.529, 7.42], [6.335, 0.138, 7.427], [7.352, 5.514, 10.78], [4.535, 0.967, 11.315], [3.45, 8.221, 9.196], [4.907, 9.695, 5.535], [0.256, 2.612, 11.235], [9.073, 8.654, 8.392], [1.974, 8.383, 12.293], [10.008, 5.024, 13.156], [5.148, 3.486, 11.551], [0.457, 1.688, 13.718], [6.279, 10.121, 13.373], [4.15, 8.063, 14.134], [6.678, 6.979, 10.869], [4.949, 3.671, 13.217], [10.099, 6.285, 14.118], [8.857, 5.154, 10.312], [6.342, 1.71, 7.782], [2.511, 9.424, 8.605], [1.383, 8.343, 6.096], [8.644, 1.342, 17.156], [2.467, 2.821, 7.543], [5.47, 8.047, 7.476], [5.261, 2.635, 6.966], [6.358, 4.172, 13.775], [9.355, 0.16, 6.732], [1.267, 4.969, 6.746], [10.402, 2.577, 6.657], [9.43, 6.233, 9.132], [3.481, 10.419, 5.947], [10.253, 1.352, 8.907], [1.888, 10.0, 9.957], [5.412, 6.756, 9.776], [2.72, 5.62, 6.426], [3.665, 1.297, 12.646], [9.835, 5.43, 11.585], [5.966, 1.976, 9.356], [7.024, 1.644, 11.826], [1.059, 2.72, 12.629], [7.583, 8.795, 6.147], [6.082, 9.27, 6.612], [5.714, 2.044, 10.947], [7.289, 0.873, 13.25], [9.277, 7.767, 9.671], [2.229, 6.995, 5.662], [0.317, 10.427, 11.834], [9.071, 9.065, 6.803], [2.196, 9.582, 5.377], [8.714, 3.558, 10.005], [1.453, 8.596, 7.702], [3.56, 4.339, 5.759], [7.873, 8.002, 10.478], [3.37, 10.364, 7.587], [0.083, 8.153, 10.517], [4.518, 7.212, 8.484], [3.714, 2.834, 6.446], [8.762, 0.242, 13.253], [8.921, 3.919, 13.578], [10.337, 0.229, 13.345], [7.646, 3.555, 14.524], [2.563, 2.406, 12.211], [10.126, 2.762, 9.802], [3.825, 4.713, 13.64], [3.457, 1.497, 5.516], [0.227, 9.754, 22.597], [3.732, 1.98, 22.805], [0.421, 5.99, 18.859], [2.274, 2.363, 16.977], [9.336, 9.387, 16.388], [7.23, 0.508, 24.185], [5.525, 3.325, 20.95], [7.226, 9.753, 22.598], [3.727, 3.107, 19.134], [1.478, 7.65, 15.378], [1.908, 3.334, 20.916], [5.478, 6.914, 24.616], [7.276, 4.669, 20.442], [3.73, 0.506, 24.184], [9.03, 1.998, 19.034], [7.273, 9.842, 20.445], [1.924, 7.237, 19.493], [1.978, 8.345, 23.081], [8.979, 3.098, 23.101], [8.977, 4.472, 24.57], [1.98, 1.658, 24.621], [9.167, 7.185, 18.916], [5.479, 8.344, 23.081], [0.175, 9.958, 20.453], [1.832, 2.085, 19.242], [5.557, 2.091, 19.184], [5.173, 7.221, 19.168], [3.716, 4.614, 20.5], [3.641, 9.974, 20.506], [7.228, 5.764, 24.195], [3.728, 5.765, 24.195], [5.608, 8.556, 20.793], [8.978, 6.913, 24.616], [5.477, 9.719, 24.548], [3.306, 0.53, 18.632], [1.976, 4.472, 24.57], [5.48, 3.096, 23.102], [6.064, 7.407, 12.29], [8.319, 8.199, 14.174], [0.162, 3.303, 18.957], [0.228, 5.764, 24.194], [7.322, 5.941, 18.608], [3.727, 4.504, 22.616], [0.23, 0.508, 24.184], [7.012, 0.571, 18.806], [1.976, 0.638, 20.739], [0.294, 8.503, 19.025], [0.228, 4.506, 22.614], [5.478, 4.472, 24.569], [7.229, 4.506, 22.615], [1.928, 8.611, 21.013], [0.229, 1.983, 22.805], [8.982, 9.717, 24.549], [1.977, 6.914, 24.614], [5.48, 5.763, 20.549], [3.729, 7.228, 22.799], [0.228, 7.227, 22.797], [8.979, 8.343, 23.081], [8.975, 5.885, 20.516], [8.98, 3.371, 20.938], [1.981, 3.096, 23.101], [8.98, 1.656, 24.623], [7.228, 7.227, 22.798], [7.231, 1.982, 22.806], [6.588, 9.46, 15.851], [5.315, 0.62, 20.565], [0.188, 4.683, 20.487], [5.482, 1.657, 24.623], [1.98, 9.719, 24.549], [1.967, 5.84, 20.915], [8.911, 0.629, 20.572], [3.724, 9.753, 22.596], [2.939, 0.056, 13.293], [6.418, 6.639, 15.07], [7.251, 3.208, 19.009], [3.582, 8.495, 19.108], [4.588, 2.129, 13.73], [5.179, 4.568, 16.834], [7.387, 1.946, 14.485], [7.811, 4.291, 15.946], [6.458, 8.303, 14.162], [8.941, 8.58, 20.896], [0.266, 0.789, 18.895], [0.959, 4.239, 13.209], [3.492, 6.368, 11.862], [0.41, 9.545, 14.286], [9.345, 6.912, 16.805], [9.949, 7.844, 15.302], [3.054, 10.035, 15.807], [5.537, 7.227, 17.302], [2.537, 8.937, 14.3], [3.52, 1.021, 16.857], [6.584, 5.654, 16.72], [7.806, 10.14, 17.106], [2.834, 5.104, 16.068], [3.502, 5.972, 18.887], [7.768, 8.775, 18.605]]}, "structure_after_r2SCAN": {"cell_angstrom": [10.5, 10.5, 30.0], "elements": "Si O O O O Si O Si O O O O O O O O Si O O O O Si Si O Si Si Si Si O O O O O O O O O Si O O O Si Si O O O Si O Si Si Si Si O O Si O O O O O O O Si Si O O Si Si O Si O O O O O O O Hf O O O O O O Hf Hf Hf Hf Hf Hf Hf O O Hf Hf Hf Hf Hf Hf Hf Hf Hf Hf O O O O O Hf O O O Hf O O Hf O O O O O O O O O O O O O Hf O O Hf O O O O O Hf O O O O O O O O O O O O O Ta O O O Ba O O Ta O O Ta Ta Ta Ta Ba O O", "tags": "0000011001100101111111111000100010000001101111100111010010010100111111102211121211121211122221211111122122122111212211122212221222112222111221121111111111111111111111111", "positions_angstrom": [[9.438, 1.567, 7.513], [3.667, 6.087, 7.672], [10.252, 8.343, 5.892], [7.912, 2.169, 7.666], [0.241, 3.894, 8.794], [1.084, 9.204, 11.154], [5.047, 1.581, 16.895], [0.986, 3.529, 7.42], [6.335, 0.138, 7.427], [7.345, 5.489, 10.764], [4.447, 0.909, 11.272], [3.45, 8.221, 9.196], [4.907, 9.695, 5.535], [0.163, 2.592, 11.248], [9.073, 8.654, 8.392], [1.928, 8.33, 12.237], [9.915, 4.921, 13.118], [5.044, 3.428, 11.497], [0.37, 1.612, 13.728], [6.198, 10.044, 13.217], [4.058, 7.944, 14.031], [6.652, 6.939, 10.825], [4.85, 3.6, 13.162], [9.934, 6.198, 14.048], [8.844, 5.132, 10.278], [6.342, 1.71, 7.782], [2.511, 9.424, 8.605], [1.383, 8.343, 6.096], [8.424, 1.271, 16.998], [2.467, 2.821, 7.543], [5.47, 8.047, 7.476], [5.261, 2.635, 6.966], [6.268, 4.081, 13.702], [9.355, 0.16, 6.732], [1.267, 4.969, 6.746], [10.402, 2.577, 6.657], [9.43, 6.233, 9.132], [3.481, 10.419, 5.947], [10.253, 1.352, 8.907], [1.879, 9.997, 9.948], [5.406, 6.695, 9.731], [2.72, 5.62, 6.426], [3.577, 1.205, 12.616], [9.833, 5.349, 11.547], [5.908, 1.948, 9.331], [6.95, 1.604, 11.754], [0.974, 2.641, 12.639], [7.583, 8.795, 6.147], [6.082, 9.27, 6.612], [5.623, 1.993, 10.911], [7.211, 0.792, 13.151], [9.247, 7.759, 9.666], [2.229, 6.995, 5.662], [0.302, 10.42, 11.803], [9.071, 9.065, 6.803], [2.196, 9.582, 5.377], [8.682, 3.546, 9.939], [1.453, 8.596, 7.702], [3.56, 4.339, 5.759], [7.831, 7.98, 10.447], [3.37, 10.364, 7.587], [0.048, 8.151, 10.501], [4.518, 7.212, 8.484], [3.714, 2.834, 6.446], [8.691, 0.18, 13.14], [8.82, 3.806, 13.488], [10.26, 0.163, 13.304], [7.55, 3.445, 14.447], [2.461, 2.306, 12.188], [10.1, 2.757, 9.794], [3.726, 4.646, 13.56], [3.457, 1.497, 5.516], [-0.015, 9.552, 22.376], [3.489, 1.778, 22.584], [0.149, 5.858, 18.687], [2.054, 2.196, 16.773], [9.165, 9.342, 16.229], [6.988, 0.306, 23.965], [5.276, 3.154, 20.74], [6.984, 9.552, 22.378], [3.496, 2.993, 18.906], [1.345, 7.511, 15.273], [1.673, 3.157, 20.698], [5.236, 6.713, 24.396], [7.031, 4.52, 20.247], [3.487, 0.304, 23.964], [8.814, 1.882, 18.88], [7.03, 9.696, 20.236], [1.682, 7.089, 19.276], [1.736, 8.143, 22.861], [8.737, 2.896, 22.88], [8.735, 4.27, 24.35], [1.738, 1.456, 24.4], [8.92, 7.064, 18.805], [5.237, 8.143, 22.86], [-0.044, 9.805, 20.245], [1.607, 1.932, 19.022], [5.322, 1.942, 18.998], [4.913, 7.068, 18.95], [3.472, 4.463, 20.287], [3.426, 9.806, 20.295], [6.986, 5.562, 23.975], [3.486, 5.563, 23.974], [5.366, 8.383, 20.562], [8.736, 6.712, 24.396], [5.235, 9.517, 24.328], [3.181, 0.437, 18.45], [1.734, 4.27, 24.349], [5.237, 2.894, 22.881], [5.971, 7.353, 12.206], [8.199, 8.147, 14.048], [-0.053, 3.17, 18.741], [-0.014, 5.562, 23.974], [7.112, 5.832, 18.459], [3.484, 4.302, 22.395], [-0.013, 0.306, 23.964], [6.769, 0.45, 18.621], [1.763, 0.467, 20.507], [0.073, 8.374, 18.819], [-0.015, 4.304, 22.394], [5.236, 4.271, 24.349], [6.987, 4.304, 22.394], [1.7, 8.439, 20.797], [-0.013, 1.781, 22.585], [8.739, 9.515, 24.329], [1.735, 6.712, 24.394], [5.23, 5.595, 20.33], [3.486, 7.026, 22.579], [-0.015, 7.026, 22.577], [8.737, 8.141, 22.861], [8.738, 5.707, 20.371], [8.75, 3.187, 20.716], [1.738, 2.895, 22.88], [8.737, 1.455, 24.402], [6.986, 7.025, 22.578], [6.988, 1.78, 22.586], [6.392, 9.392, 15.695], [5.098, 0.452, 20.391], [-0.043, 4.528, 20.284], [5.239, 1.455, 24.403], [1.737, 9.517, 24.329], [1.737, 5.678, 20.695], [8.677, 0.452, 20.374], [3.482, 9.551, 22.376], [2.876, -0.025, 13.3], [6.351, 6.542, 14.904], [7.005, 3.076, 18.814], [3.336, 8.356, 18.873], [4.492, 2.063, 13.683], [5.02, 4.501, 16.618], [7.282, 1.838, 14.406], [7.707, 4.184, 15.864], [6.326, 8.236, 14.054], [8.703, 8.386, 20.673], [0.033, 0.657, 18.71], [0.872, 4.151, 13.247], [3.454, 6.318, 11.791], [0.312, 9.449, 14.212], [9.111, 6.853, 16.663], [9.786, 7.776, 15.198], [2.936, 9.808, 15.782], [5.392, 7.156, 17.117], [2.432, 8.794, 14.244], [3.364, 0.909, 16.667], [6.44, 5.562, 16.549], [7.619, 10.067, 16.947], [2.604, 4.894, 15.944], [3.254, 5.822, 18.654], [7.583, 8.688, 18.405]]}, "run_times": ["melt and quench of 2 cells with the learned potential PET-MAD, 64 runs (169 atoms): 2,035 to 5,130 s each on 4 vCPUs (AMD EPYC, Intel Xeon).", "r²SCAN relaxation, 128 runs (169 atoms): 124 to 1,449 s each on 16 vCPUs (AMD EPYC, Intel Xeon).", "HSE06 single point, 4 runs (169 atoms): 440 to 736 s each on 16 vCPUs (AMD EPYC, Intel Xeon)."]}